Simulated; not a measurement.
{"formula": "Mg2Ir2Ge", "space_group": "Immm", "property": "surface energy and work function", "of": {"face": "(0 1 1)", "terminations": ["Ge, with Ir at 1.21 Å beneath it as cut", "Ir, with Mg at 0.15 Å beneath it as cut"]}, "method": {"name": "r²SCAN on a slab", "program": "dft", "known_error": "In our r²SCAN tests, work functions were 0.2 eV too low on average and up to 0.7 (37 faces of 16 crystals), and five elements' mean surface energies within 21% of measurement; compounds' are untested."}, "notes": ["The surface stress is rough: in our test on one face of a metal, it went from 0.8 to 1.9 N/m with the mesh and the thickness.", "The cut breaks 21.3 Mg–Ge (3.08 to 3.19 Å), 10.7 Ir–Ge (2.43 Å), 10.7 Mg–Ir (2.82 Å) and 5.3 Ir–Ir (2.95 Å) bonds per nm², besides 10.7 Mg–Mg (3.46 Å) contacts, for the two new faces together.", "The slab's two sides differ, so its energy and stress are their means, and any pair of numbers is in the order of the terminations.", "The slab is bare and stoichiometric. A learned potential (PET-OMat) chose its cut and starting positions, from which r²SCAN relaxed it, with its middle held. A reconstruction may have been missed, and no other thickness was tried.", "The values leave out spin–orbit coupling."], "structure": {"cell": {"a": 3.852, "b": 5.524, "c": 8.007}, "sites": [["Mg", "4i", 0, 0, 0.3004], ["Ir", "4g", 0, 0.2669, 0], ["Ge", "2b", 0, 0.5, 0.5]], "relaxed_in": "r²SCAN", "starting_structure": "a calculated one from the Open Quantum Materials Database", "slab": {"atoms": 30, "thickness_A": 13.6, "surface_cell": {"a": 5.23, "b": 7.55, "gamma": 71.5}}}, "values": {"mean_surface_energy_J_per_m2": 1.7, "work_function_eV": [4.34, 4.1], "mean_tensile_surface_stress_averaged_over_directions_N_per_m": 0.9, "outer_atoms_move_out_from_slab_middle_A": [{"Ge": 0.0}, {"Ir": -0.06}]}, "ground_state": {"method": "r²SCAN", "program": "dft", "energy_above_hull_meV_per_atom": 9, "magnetic_order": "none"}, "notes_on_the_results": {"notes": ["Relaxing forms new Ir–Ir bonds of 2.50 Å in place of severed ones, and doubles the face's cell.", "Another cut of this face gives 1.65 J/m²."]}, "run_times": {"this_property": ["The learned potential PET-OMat, first guess at the structure, which DFT may not use (5 atoms): 10 s on 4 vCPUs (AMD EPYC).", "The learned potential PET-OMat, screening and relaxations of candidate slabs, 3 runs (at most 112 atoms): from 39 s (1 face) to 2.2 min (12 faces) on 16 vCPUs (AMD EPYC), summing to 3.7 min.", "r²SCAN relaxation in a fixed cell, 5 runs (cell with vacuum): from 23 s (20 atoms, 70 k-points, 5 steps) to 63 s (40 atoms, 28 k-points, 6 steps) on 16 vCPUs, summing to 3.6 min.", "r²SCAN single point, 7 runs: from 13 s (20 atoms, 150 k-points, cell with vacuum) to 2.3 min (30 atoms, 88 k-points, cell with vacuum) on 16 vCPUs, summing to 7.8 min.", "r²SCAN single point, 2 runs (5 atoms): 49 s (2,299 k-points) and 86 s (2,550 k-points) on 4 vCPUs (Intel Xeon).", "Together these used 4.2 vCPU-hours.", "These runs were for 5 cuts of its faces together."]}}